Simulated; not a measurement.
{"formula": "La3CoGa3Sn2", "space_group": "P-62m", "property": "orbital make-up of the electronic states", "method": {"name": "r²SCAN, with Löwdin's projections of the states", "program": "our DFT code", "known_error": "In our tests on 61 crystals, our DFT code and VASP agreed within 0.05 eV on a centre and 1 point on a share nine times in ten, but another choice of orbitals often changes a share by 10 to 60% of itself, and typically moves a centre by 0.1 eV, or by 0.3 for an early metal's d and 0.7 for a metal's p."}, "notes": ["Our DFT code projects the states on free atoms' orbitals, made orthogonal by Löwdin's method, and our own script averages over energy, so counts and shares are approximate.", "A shell's centre is the mean energy of the middle 80% of its filled states, over all its element's atoms, and its marks are the means around their 10% and 90% points. Its count includes its share of the bonds, so a formally empty shell has one too.", "Energies are from the Fermi level, and states are counted down to −12 eV, or −17 for La 5d, Ga 4s, Ga 4p, Sn 5s and Sn 5p. A shell may have gaps between its marks, so its centre is a mean and needn't be a level. Weight in a distant band can pull a mark far out, and the centre too.", "Densities of states are of both spins, and are converged to about 5%, except beside narrow peaks and in dips. Those at the Fermi level are averaged over about 0.1 eV, so beside a steep edge they take in its tail.", "The rest of the states lies in shells that aren't named, such as most elements' outer s, or in no orbital, as between the atoms. Most metals' empty p shells aren't projected on, so their neighbours' counts and shares take in part of that weight.", "The d shell of La is wide enough to take in part of the neighbours' states, so its weight in the filled states and at the Fermi level can be too high.", "The f shell of La is empty in the free atom, so its count is mixed in from other states, and its weight in the filled states and at the Fermi level depends much on the projection.", "These states are calculated without spin–orbit coupling, which would split Sn 5p.", "The remaining notes are on the crystal's structure and ground state.", "r²SCAN puts the magnetic metals Cr, Fe and Co too low in energy beside many of their compounds, so one that has been made can seem unstable, most of all where that element is among its competing phases.", "r²SCAN can give a metal moments that are too large, or that the real one lacks, and can choose the wrong order."], "structure": {"cell": {"a": 7.531, "c": 4.491}, "sites": [["La", "3f", 0.3742, 0, 0], ["Co", "1a", 0, 0, 0], ["Ga", "3g", 0.7893, 0, 0.5], ["Sn", "2d", "1/3", "2/3", 0.5]], "relaxed_in": "r²SCAN", "starting_structure": "a guess, made by putting other elements into a known structure and scaling its cell"}, "values": {"filled_shells": {"La 5d": {"electrons_per_atom": 2.2, "centre_eV": -2.12, "lower_mark_eV": -6.6, "upper_mark_eV": -0.4}, "La 4f": {"electrons_per_atom": 0.2, "centre_eV": -1.44, "lower_mark_eV": -4.2, "upper_mark_eV": -0.4}, "Co 3d": {"electrons_per_atom": 7.8, "centre_eV": -1.61, "lower_mark_eV": -2.6, "upper_mark_eV": -0.6}, "Ga 4s": {"electrons_per_atom": 1.2, "centre_eV": -6.1, "lower_mark_eV": -8.6, "upper_mark_eV": -2.4}, "Ga 4p": {"electrons_per_atom": 2.0, "centre_eV": -2.77, "lower_mark_eV": -7.2, "upper_mark_eV": -0.7}, "Sn 5s": {"electrons_per_atom": 1.3, "centre_eV": -7.17, "lower_mark_eV": -8.3, "upper_mark_eV": -4.2}, "Sn 5p": {"electrons_per_atom": 2.7, "centre_eV": -1.92, "lower_mark_eV": -4.8, "upper_mark_eV": -0.7}}, "states_at_the_fermi_level_per_eV_per_atom": 0.4, "mean_states_per_eV_per_atom_in_ranges_from_the_fermi_level": {"−1.5 to 0 eV": 0.82, "−0.3 to 0 eV": 0.38, "0 to 0.3 eV": 0.38, "0 to 1.5 eV": 0.57}, "shares_at_the_fermi_level_percent": {"La 5d": 44, "Ga 4p": 16, "Co 3d": 16, "Sn 5p": 12, "La 4f": 4, "Ga 4s": 3, "Sn 5s": 1, "the rest": 5}, "states_at_the_fermi_level_per_eV_per_atom_of_its_element": {"La 5d": 0.53, "La 4f": 0.044, "Co 3d": 0.57, "Ga 4s": 0.038, "Ga 4p": 0.19, "Sn 5s": 0.011, "Sn 5p": 0.21}}, "ground_state": {"method": "r²SCAN", "program": "our DFT code", "energy_above_hull_meV_per_atom": 136, "magnetic_order": "ferromagnetic"}, "notes_on_the_results": {"notes": ["Within 1.5 eV of the Fermi level the density of states, per eV and atom and averaged over about 0.1 eV, is highest (1.32) at −1.30 eV. It stays above half of that from −2.78 to −0.78 eV, which reaches beyond those 1.5 eV. Within 1.5 eV of the Fermi level it is lowest (0.34) at +0.35 eV."]}, "run_times": {"this_property": ["Our DFT code, r²SCAN single point with density of states (9 atoms, 288 k-points, 1,500-point k-mesh for the density of states, spin-polarised): 67 s on 16 vCPUs (AMD EPYC)."]}}